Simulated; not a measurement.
{"formula": "K3H2Cl", "space_group": "P-3m1", "property": "Bader charges", "method": {"name": "r²SCAN+rVV10, with Bader's analysis of the density", "program": "our DFT code", "known_error": "In our tests on over 100 crystals, our DFT code's and VASP's mean charges of an element differed by 0.01 e in the median, and by about 0.3 e at most, in perchlorates, where our DFT code's match a calculation with all the electrons."}, "notes": ["A Bader charge is not an oxidation state: in a salt it's usually smaller, and in an alloy it also counts how the atoms share the space.", "Our own script averages the atoms' charges, and gives any maximum of the density on a bond between two like atoms of a non-metal or metalloid to those atoms.", "The remaining notes are on the crystal's structure and ground state.", "The gap in r²SCAN+rVV10 is typically 20 to 30% too narrow, by our tests."], "values": {"mean_charges_e": {"K": 0.8, "H": -0.78, "Cl": -0.85}, "mean_basin_volumes_Å3": {"K": 23.3, "H": 22.2, "Cl": 36.6}}, "structure": {"cell": {"a": 4.135, "c": 10.177}, "sites": [["K", "1a", 0, 0, 0], ["K", "2d", "1/3", "2/3", 0.3109], ["H", "2d", "1/3", "2/3", 0.8445], ["Cl", "1b", 0, 0, 0.5]], "relaxed_in": "r²SCAN+rVV10", "starting_structure": "a calculated one from the Open Quantum Materials Database"}, "ground_state": {"method": "r²SCAN+rVV10", "program": "our DFT code", "energy_above_hull_meV_per_atom": 13, "magnetic_order": "none"}, "run_times": {"this_property": ["Our DFT code, r²SCAN+rVV10 single point with Bader charges (6 atoms, 243 k-points): 15 s on 4 vCPUs (Intel Xeon)."]}}